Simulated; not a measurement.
{"what": "the Ga 2p and N 1s XPS lines at a defect", "defect": "a vacancy of N", "place": "6.2 Å into the GaN from interface 2, the N face, (000-1), of GaN against Al₀.₂₅Ga₀.₇₅N", "stack": "Al₀.₂₅Ga₀.₇₅N on GaN(0001)", "series": ["XPS lines: the N vacancy in a stack of Al₀.₂₅Ga₀.₇₅N on GaN(0001), by its depth at interface 2, the N face, (000-1), of GaN against Al₀.₂₅Ga₀.₇₅N"], "model": "The clean cell has 320 atoms and is 12.7 × 11.0 Å in the plane. It repeats 13 Å of GaN and 13 Å of Al₀.₂₅Ga₀.₇₅N, with no vacuum. The cell is a coherent (0001) superlattice of 13 Å of GaN and 13 Å of Al₀.₂₅Ga₀.₇₅N, with GaN's r²SCAN lattice constant in the plane (a = 3.184 Å). The Al₀.₂₅Ga₀.₇₅N is stretched by 0.7%. An alloy is ordered, so that each site's four neighbours have their sublattice's mean composition, and its band edges differ somewhat from a random one's. The stack has no carriers to screen its interfaces' polarisation charges, so each layer has a field, and there is no electron gas. It was built from the ideal lattices, and r²SCAN relaxed its atoms and its period.", "method": "XPS binding energies by ΔSCF in VASP 6.6.1, with plane waves to 420 eV and PAW potentials, in the screened hybrid HSE06, the meta-GGA r²SCAN and the GGA PBEsol, each self-consistent. A binding energy is the total energy with one core electron taken from one atom, less the ground state's, with the atoms held. The valence electrons relax about the hole. The hole is spherical and has no spin, and the other core electrons are frozen, so there are no multiplets, spin–orbit splittings, satellites or widths. The structures were relaxed beforehand in our DFT code's HSE06. The runs have the one k-point (¼, ¼, ¼). The electron leaves the cell, and the hole's periodic images are removed by this study's own solution of Komsa and Pasquarello's model, with the layers' calculated optical permittivities. That leaves a lone hole at its nearest interface, with the thick layer on each side going on for ever, and with any layer of under 8.5 Å between them as it is. No layer has free carriers. The defect has the lowest form that a search found near its site, from starts that were built by rule or proposed by learned potentials. It's named as it was built, and its bonds show what it became. Only a few of the added and near atoms have a hole. Most near ones were picked for a bond to an added atom or for the largest change of their potential in our DFT code, so they aren't typical. Each charge has the spin that a search for lower electronic states found in our DFT code, and keeps it with the hole. Of the charges that stayed at the defect, those given are up to three that HSE06 has lowest as the Fermi level crosses the gap of GaN, with the one at its top, and the neutral one of a bare O vacancy. None under −4 was tried, and those over +4 only for some impurities and added protons. The defect's own images are removed by that model too, with static permittivities, and its cell is lined up with the clean stack at the far atoms. The PAW files are Al_GW, Ga_d and N. VASP's warning from BRMIX comes once, as a charged cell's run starts from neutral atoms' densities, and is harmless there. Where mixing didn't settle, a run went on by direct minimisation, and any error from FEXCP is that first try's.", "known_errors": "Against measurements, this study's HSE06 values (r²SCAN's at metals) were off on average by 0.32 eV (28.4%) in 55 shifts of atoms at interfaces or defects (with the right sign in 50 of the 51 of 0.3 eV or more), 0.33 eV (12.1%) in 16 shifts between layers (with the right sign in 16 of the 16 of 0.3 eV or more) and 0.42 eV (42% of a typical shift of 1 eV) in 38 lines counted from another element's or from a metal's Fermi level. Our marks are 25% with nine right signs in ten for each of the first two groups, and 0.5 eV for the third. By those, the first misses. Without GeO₂'s values, whose miss led us to change Ge's PAW file, the first group was 0.29 eV (26.6%) off, and the first misses. 49 more measured values have no calculated one. A measured peak's assignment to a bonding is itself often inferred, and some were measured on another shell, as Ga's and Ge's 3d. Of the shifts in the first two groups, Ga's 6 were 0.39 eV (55%) off, too small. As a test of the frozen core, HSE06's shifts between gas molecules were set against all-electron ΔSCF in PySCF: Ga 2p was, on average over 2 shifts, 0.08 eV (5%) too large; N 1s was, on average over 5 shifts, 0.07 eV (2%) off. In r²SCAN, a cell of twice the area moved six shifts in three clean stacks by up to 0.04 eV (4% of a shift of 1 eV), and a 4 × 4 mesh of k-points by up to 0.01. A shift between two layers includes this model's interface dipole. Its error can only be judged from the band offsets, which have the functional's own error too. Over this study's defects the size checks average 0.02, 0.03 and 0.07 eV at charges 0, ±1 and ±2 (about 9, 3 and 6% of the initial-state changes), though far-reaching forms have none. At ±3 and ±4, where few have one, the correction for the defect's images averages 0.4 eV (25%). No higher charge has one, so those are the least sure. ", "notes": ["In HSE06 and r²SCAN the hole on Ga87 in charge 0 moves the unpaired electrons among the defect's atoms, which is counted in its screening, though sudden photoemission need not do that.", "An unpaired electron splits the lines of the atoms that it lies on, and the values are of the mean.", "A hole and its periodic images can pull an empty level under the filled ones, and the lowest state then has electrons in that level, which sudden photoemission need not put there. Where that happened or was likely, or the run didn't settle, the value is instead that of the state which direct minimisation reaches from the ground state's orbitals, with no empty bands, of which VASP warns. That is so in r²SCAN and PBEsol for Ga87 in charge +3."], "conventions": "A shift is positive where the binding energy is higher, and counts from a layer's mean line in the clean stack: Ga 2p and N 1s from that of the GaN. A mean line is that of the layer's regular inner atoms, with their mean initial state and the mean screening of up to three of them. A shift's initial-state part is that of the core's Kohn–Sham level in the ground state, and its final-state part is the rest, which comes from how the hole is screened. Each binding energy is calculated as a difference from the same line in a gas, and put on an absolute scale by the measured N 1s at 405.56 eV in NH₃ (as given in Huang, J. Chem. Theory Comput., 20, 7990, 2024). A shift uses no measured value. The valence edge of GaN is its bulk's, at the layer's middle in the clean stack, in each functional's own bands, and a crystal's includes spin–orbit coupling. Its distance from this cell's last filled level is our DFT code's, with r²SCAN's for PBEsol. A measurement from the Fermi level is higher by that level's height over the edge. An IAO charge is an atom's charge in our DFT code's intrinsic atomic orbitals, in HSE06, without the hole. Atoms keep their numbers in the clean stack. A depth counts from the plane that divides two layers, which an interface's own atoms can lie on either side of. Interface 1 is the Ga face, (0001), of GaN under Al₀.₂₅Ga₀.₇₅N. Interface 2 is the N face, (000-1), of GaN against Al₀.₂₅Ga₀.₇₅N. Added atoms follow the last. A change is an atom's binding energy with the defect, less its own in the clean stack. Places in Å count from the defect's centre, with z across the layers. A size check is what a cell of twice the area, relaxed again, would add to a line's initial-state part, going by the potential at that atom in our DFT code's HSE06. The values don't include it.", "mean_lines_of_the_clean_stack": [{"line": "Ga 2p", "layer": "GaN", "inner_atoms": 48, "of_which_a_hole_counts_in_the_mean": 1, "shift_eV": "the zero", "Ga 2p binding energy from the valence edge of GaN, less that of gaseous GaCl₃ from the vacuum, eV": {"HSE06": -11.14, "r²SCAN": -10.56, "PBEsol": -10.24}, "standard_deviation_of_their_initial_state_shifts_in_PBEsol_eV": 0.02, "slope_of_the_layer's_initial_state_shifts_along_z_in_PBEsol_eV_per_nm": 0.08, "part of the line that is screening by the other layers, in the continuum model, eV": 0.0}, {"line": "N 1s", "layer": "GaN", "inner_atoms": 48, "of_which_a_hole_counts_in_the_mean": 1, "shift_eV": "the zero", "N 1s binding energy from the valence edge of GaN, eV": {"HSE06": 395.25, "r²SCAN": 395.71, "PBEsol": 396.17}, "standard_deviation_of_their_initial_state_shifts_in_PBEsol_eV": 0.02, "slope_of_the_layer's_initial_state_shifts_along_z_in_PBEsol_eV_per_nm": 0.08, "part of the line that is screening by the other layers, in the continuum model, eV": 0.0}, {"line": "Ga 2p", "layer": "Al₀.₂₅Ga₀.₇₅N", "inner_atoms": 36, "of_which_a_hole_counts_in_the_mean": 1, "shift_eV": {"HSE06": 0.1, "r²SCAN": 0.1, "PBEsol": 0.1}, "Ga 2p binding energy from the valence edge of GaN, less that of gaseous GaCl₃ from the vacuum, eV": {"HSE06": -11.04, "r²SCAN": -10.46, "PBEsol": -10.14}, "standard_deviation_of_their_initial_state_shifts_in_PBEsol_eV": 0.02, "slope_of_the_layer's_initial_state_shifts_along_z_in_PBEsol_eV_per_nm": -0.09, "part of the line that is screening by the other layers, in the continuum model, eV": 0.0}, {"line": "N 1s", "layer": "Al₀.₂₅Ga₀.₇₅N", "inner_atoms": 48, "of_which_a_hole_counts_in_the_mean": 1, "shift_eV": {"HSE06": -0.06, "r²SCAN": -0.05, "PBEsol": -0.06}, "N 1s binding energy from the valence edge of GaN, eV": {"HSE06": 395.19, "r²SCAN": 395.66, "PBEsol": 396.1}, "standard_deviation_of_their_initial_state_shifts_in_PBEsol_eV": 0.03, "slope_of_the_layer's_initial_state_shifts_along_z_in_PBEsol_eV_per_nm": -0.09, "part of the line that is screening by the other layers, in the continuum model, eV": 0.0}], "the_same_atoms_in_the_clean_stack": [{"atom": "Ga87", "place": "6.2 Å into the GaN from interface 1", "bonds_angstrom": {"N75": 1.945, "N78": 1.945, "N67": 1.945, "N103": 1.956}, "iao_charge": 0.85, "Ga 2p shift, eV": {"HSE06": 0.0, "r²SCAN": 0.0, "PBEsol": 0.0}, "parts_of_PBEsol's_shift_eV": {"initial_state": 0.0, "final_state": 0.0}}, {"atom": "N78", "place": "6.2 Å into the GaN from interface 2", "bonds_angstrom": {"Ga87": 1.945, "Ga89": 1.945, "Ga82": 1.945, "Ga62": 1.957}, "iao_charge": -0.85, "N 1s shift, eV": {"HSE06": 0.0, "r²SCAN": 0.0, "PBEsol": 0.0}, "parts_of_PBEsol's_shift_eV": {"initial_state": 0.0, "final_state": 0.0}}], "with_the_defect": [{"charge": "+3", "net_spin_moment_mu_B": 0, "Fermi levels at which our DFT code's HSE06 has it lowest of the charges that stayed at the defect, in eV over the valence edge of GaN where that layer comes nearest, in a gap of 3.21 eV": [0.0, 0.44], "place": "6.2 Å into the GaN from interface 2", "atoms_with_a_hole": [{"atom": "Ga87", "which": "2.4 Å from the defect's centre", "place": "6.0 Å into the GaN from interface 1", "bonds_angstrom": {"N75": 1.861, "N78": 1.863, "N103": 1.868}, "bond_angles_degrees": [118, 118, 119], "iao_charge": 0.88, "Ga 2p shift, eV": {"HSE06": 1.96, "r²SCAN": 1.8, "PBEsol": 1.7}, "parts_of_PBEsol's_shift_eV": {"initial_state": 1.94, "final_state": -0.24}, "change_eV": {"HSE06": 1.96, "r²SCAN": 1.8, "PBEsol": 1.7}, "parts_of_PBEsol's_change_eV": {"initial_state": 1.95, "final_state": -0.25}, "size_check_eV": 0.02}, {"atom": "N78", "which": "3.2 Å from the defect's centre", "place": "6.1 Å into the GaN from interface 2", "bonds_angstrom": {"Ga87": 1.863, "Ga82": 1.954, "Ga62": 1.976, "Ga89": 2.007}, "iao_charge": -0.84, "N 1s shift, eV": {"HSE06": 1.3, "r²SCAN": 1.22, "PBEsol": 1.14}, "parts_of_PBEsol's_shift_eV": {"initial_state": 1.27, "final_state": -0.13}, "change_eV": {"HSE06": 1.3, "r²SCAN": 1.22, "PBEsol": 1.14}, "parts_of_PBEsol's_change_eV": {"initial_state": 1.27, "final_state": -0.13}, "size_check_eV": 0.01}], "near_atoms_angstrom": {"Ga87": [-1.94, -1.12, 0.77], "Ga91": [0.0, 2.24, 0.77], "Ga95": [1.94, -1.12, 0.77], "Ga51": [0.0, 0.0, -2.49], "N111": [1.6, -0.92, 2.59], "N103": [-1.6, -0.92, 2.59], "N107": [0.0, 1.84, 2.59], "N75": [-3.19, 0.01, -0.02], "N76": [3.19, 0.01, -0.02], "N80": [1.6, 2.76, -0.02], "N71": [-1.6, 2.76, -0.02], "N78": [-1.59, -2.77, -0.02], "N70": [1.59, -2.77, -0.02], "N47": [1.61, -0.93, -2.61], "N39": [-1.61, -0.93, -2.61], "N43": [0.0, 1.86, -2.61], "Ga115": [0.0, 0.0, 3.23]}, "PBEsol's initial-state changes of the near atoms' lines, with no hole, eV": {"Ga87 2p": 1.95, "Ga91 2p": 1.94, "Ga95 2p": 1.95, "Ga51 2p": 1.76, "N111 1s": 1.31, "N103 1s": 1.31, "N107 1s": 1.3, "N75 1s": 1.27, "N76 1s": 1.27, "N80 1s": 1.26, "N71 1s": 1.26, "N78 1s": 1.27, "N70 1s": 1.27, "N47 1s": 1.18, "N39 1s": 1.18, "N43 1s": 1.17, "Ga115 2p": 1.2}}, {"charge": "+1", "net_spin_moment_mu_B": 0, "Fermi levels at which our DFT code's HSE06 has it lowest of the charges that stayed at the defect, in eV over the valence edge of GaN where that layer comes nearest, in a gap of 3.21 eV": [0.45, 3.1], "place": "6.2 Å into the GaN from interface 2", "atoms_with_a_hole": [{"atom": "Ga87", "which": "2.0 Å from the defect's centre", "place": "6.2 Å into the GaN from interface 1", "bonds_angstrom": {"N75": 1.928, "N78": 1.928, "N103": 1.934}, "bond_angles_degrees": [110, 110, 111], "iao_charge": 0.69, "Ga 2p shift, eV": {"HSE06": 0.62, "r²SCAN": 0.54, "PBEsol": 0.52}, "parts_of_PBEsol's_shift_eV": {"initial_state": 0.9, "final_state": -0.38}, "change_eV": {"HSE06": 0.62, "r²SCAN": 0.54, "PBEsol": 0.52}, "parts_of_PBEsol's_change_eV": {"initial_state": 0.9, "final_state": -0.38}, "size_check_eV": 0.0}, {"atom": "N78", "which": "3.2 Å from the defect's centre", "place": "6.1 Å into the GaN from interface 2", "bonds_angstrom": {"Ga87": 1.928, "Ga82": 1.947, "Ga62": 1.96, "Ga89": 1.968}, "iao_charge": -0.84, "N 1s shift, eV": {"HSE06": 0.41, "r²SCAN": 0.38, "PBEsol": 0.36}, "parts_of_PBEsol's_shift_eV": {"initial_state": 0.45, "final_state": -0.09}, "change_eV": {"HSE06": 0.41, "r²SCAN": 0.38, "PBEsol": 0.36}, "parts_of_PBEsol's_change_eV": {"initial_state": 0.45, "final_state": -0.09}, "size_check_eV": 0.0}], "near_atoms_angstrom": {"Ga91": [0.0, 1.85, 0.64], "Ga95": [1.61, -0.93, 0.64], "Ga87": [-1.61, -0.93, 0.64], "Ga51": [0.0, 0.0, -2.03], "N107": [0.0, 1.83, 2.57], "N103": [-1.58, -0.91, 2.57], "N111": [1.58, -0.91, 2.57], "N71": [-1.58, 2.74, -0.01], "N80": [1.58, 2.74, -0.01], "N70": [1.58, -2.74, -0.01], "N78": [-1.58, -2.74, -0.01], "N76": [3.17, 0.0, -0.01], "N75": [-3.17, 0.0, -0.01], "N39": [-1.59, -0.92, -2.58], "N47": [1.59, -0.92, -2.58], "N43": [0.0, 1.83, -2.58], "Ga115": [0.0, 0.0, 3.24]}, "PBEsol's initial-state changes of the near atoms' lines, with no hole, eV": {"Ga91 2p": 0.9, "Ga95 2p": 0.91, "Ga87 2p": 0.9, "Ga51 2p": 0.97, "N107 1s": 0.46, "N103 1s": 0.46, "N111 1s": 0.46, "N71 1s": 0.46, "N80 1s": 0.45, "N70 1s": 0.46, "N78 1s": 0.45, "N76 1s": 0.46, "N75 1s": 0.46, "N39 1s": 0.51, "N47 1s": 0.51, "N43 1s": 0.5, "Ga115 2p": 0.33}}, {"charge": "0", "net_spin_moment_mu_B": 1, "hirshfeld_spins_in_dft's_HSE06": {"Ga51": 0.15, "Ga87": 0.12, "Ga91": 0.14, "Ga95": 0.13}, "Fermi levels at which our DFT code's HSE06 has it lowest of the charges that stayed at the defect, in eV over the valence edge of GaN where that layer comes nearest, in a gap of 3.21 eV": [3.11, 3.16], "place": "6.2 Å into the GaN from interface 2", "atoms_with_a_hole": [{"atom": "Ga87", "which": "1.9 Å from the defect's centre", "place": "6.3 Å into the GaN from interface 1", "bonds_angstrom": {"N75": 1.946, "N78": 1.947, "N103": 2.001}, "bond_angles_degrees": [106, 106, 111], "iao_charge": 0.63, "Ga 2p shift, eV": {"HSE06": -0.24, "r²SCAN": -0.26, "PBEsol": -0.23}, "parts_of_PBEsol's_shift_eV": {"initial_state": 0.38, "final_state": -0.61}, "change_eV": {"HSE06": -0.24, "r²SCAN": -0.26, "PBEsol": -0.22}, "parts_of_PBEsol's_change_eV": {"initial_state": 0.38, "final_state": -0.6}, "size_check_eV": 0.01}, {"atom": "N78", "which": "3.2 Å from the defect's centre", "place": "6.1 Å into the GaN from interface 2", "bonds_angstrom": {"Ga89": 1.941, "Ga82": 1.942, "Ga87": 1.947, "Ga62": 1.956}, "iao_charge": -0.85, "N 1s shift, eV": {"HSE06": -0.14, "r²SCAN": -0.14, "PBEsol": -0.13}, "parts_of_PBEsol's_shift_eV": {"initial_state": 0.03, "final_state": -0.16}, "change_eV": {"HSE06": -0.14, "r²SCAN": -0.14, "PBEsol": -0.13}, "parts_of_PBEsol's_change_eV": {"initial_state": 0.03, "final_state": -0.16}, "size_check_eV": 0.01}], "near_atoms_angstrom": {"Ga87": [-1.55, -0.9, 0.51], "Ga95": [1.57, -0.78, 0.68], "Ga91": [0.11, 1.76, 0.68], "Ga51": [-0.1, -0.06, -1.91], "N103": [-1.55, -0.9, 2.51], "N70": [1.57, -2.67, 0.02], "N71": [-1.52, 2.7, 0.02], "N43": [0.0, 1.79, -2.56], "N47": [1.55, -0.9, -2.56], "N75": [-3.19, 0.0, -0.02], "N78": [-1.6, -2.78, -0.02], "N76": [3.21, 0.02, 0.0], "N111": [1.61, -0.91, 2.63], "N107": [0.02, 1.85, 2.63], "N80": [1.63, 2.78, 0.0], "Ga115": [0.01, 0.01, 3.23], "N39": [-1.66, -0.96, -2.65]}, "PBEsol's initial-state changes of the near atoms' lines, with no hole, eV": {"Ga87 2p": 0.38, "Ga95 2p": 0.36, "Ga91 2p": 0.33, "Ga51 2p": 0.37, "N103 1s": 0.17, "N70 1s": 0.15, "N71 1s": 0.15, "N43 1s": 0.14, "N47 1s": 0.13, "N75 1s": 0.05, "N78 1s": 0.03, "N76 1s": 0.02, "N111 1s": 0.02, "N107 1s": 0.0, "N80 1s": 0.01, "Ga115 2p": -0.01, "N39 1s": -0.02}}, {"charge": "−1", "net_spin_moment_mu_B": 0, "Fermi levels at which our DFT code's HSE06 has it lowest of the charges that stayed at the defect, in eV over the valence edge of GaN where that layer comes nearest, in a gap of 3.21 eV": [3.17, 3.21], "place": "6.2 Å into the GaN from interface 2", "new_bonds_angstrom": {"Ga51–Ga87": 2.67, "Ga91–Ga95": 2.66}, "atoms_with_a_hole": [{"atom": "Ga87", "which": "1.8 Å from the defect's centre", "place": "6.4 Å into the GaN from interface 1", "bonds_angstrom": {"N75": 1.967, "N78": 1.969, "N103": 2.097, "Ga51": 2.667}, "iao_charge": 0.55, "Ga 2p shift, eV": {"HSE06": -0.86, "r²SCAN": -0.84, "PBEsol": -0.78}, "parts_of_PBEsol's_shift_eV": {"initial_state": -0.25, "final_state": -0.53}, "change_eV": {"HSE06": -0.86, "r²SCAN": -0.84, "PBEsol": -0.78}, "parts_of_PBEsol's_change_eV": {"initial_state": -0.24, "final_state": -0.54}, "size_check_eV": -0.01}, {"atom": "N78", "which": "3.2 Å from the defect's centre", "place": "6.1 Å into the GaN from interface 2", "bonds_angstrom": {"Ga89": 1.917, "Ga82": 1.938, "Ga62": 1.952, "Ga87": 1.969}, "iao_charge": -0.85, "N 1s shift, eV": {"HSE06": -0.62, "r²SCAN": -0.6, "PBEsol": -0.56}, "parts_of_PBEsol's_shift_eV": {"initial_state": -0.43, "final_state": -0.13}, "change_eV": {"HSE06": -0.62, "r²SCAN": -0.6, "PBEsol": -0.56}, "parts_of_PBEsol's_change_eV": {"initial_state": -0.43, "final_state": -0.13}, "size_check_eV": -0.01}], "near_atoms_angstrom": {"Ga87": [-1.51, -0.88, 0.36], "Ga95": [1.55, -0.63, 0.72], "Ga91": [0.23, 1.68, 0.72], "Ga51": [-0.19, -0.12, -1.83], "N103": [-1.53, -0.89, 2.46], "N70": [1.56, -2.61, 0.04], "N71": [-1.47, 2.66, 0.04], "N43": [-0.01, 1.76, -2.55], "N47": [1.52, -0.89, -2.55], "N75": [-3.22, 0.0, -0.04], "Ga115": [0.03, 0.02, 3.22], "N78": [-1.62, -2.81, -0.04], "N76": [3.26, 0.04, 0.0], "N111": [1.64, -0.91, 2.68], "N107": [0.03, 1.88, 2.68], "N80": [1.67, 2.82, 0.0], "N39": [-1.72, -1.0, -2.72]}, "PBEsol's initial-state changes of the near atoms' lines, with no hole, eV": {"Ga87 2p": -0.24, "Ga95 2p": -0.27, "Ga91 2p": -0.3, "Ga51 2p": -0.27, "N103 1s": -0.17, "N70 1s": -0.2, "N71 1s": -0.19, "N43 1s": -0.24, "N47 1s": -0.25, "N75 1s": -0.42, "Ga115 2p": -0.37, "N78 1s": -0.43, "N76 1s": -0.46, "N111 1s": -0.48, "N107 1s": -0.49, "N80 1s": -0.46, "N39 1s": -0.61}}], "agreement_of_the_functionals_on_the_changes": {"margin": 0.1, "all methods": {"on_each_atom's_sign": {"agree": 8, "disagree": 0}, "on_each_pair's_order": {"agree": 27, "disagree": 0, "too_close_to_tell": 1}}, "r²SCAN against HSE06": {"on_each_atom's_sign": {"agree": 8, "disagree": 0}, "on_each_pair's_order": {"agree": 27, "disagree": 0, "too_close_to_tell": 1}, "mean_difference": -0.0412, "mean_absolute_difference_as_percent_of_the_mean_size": 6.7, "mean_absolute_difference_in_changes_between_atoms_as_percent_of_their_mean_size": 6.2}, "PBEsol against HSE06": {"on_each_atom's_sign": {"agree": 8, "disagree": 0}, "on_each_pair's_order": {"agree": 27, "disagree": 0, "too_close_to_tell": 1}, "mean_difference": -0.05, "mean_absolute_difference_as_percent_of_the_mean_size": 12.0, "mean_absolute_difference_in_changes_between_atoms_as_percent_of_their_mean_size": 12.0}}, "median minutes for one hole on 32 CPUs, with each functional starting from the last one's orbitals": {"PBEsol": 11.3, "r²SCAN": 8.3, "HSE06": 120.4}, "run_times": ["single points of the ground state in VASP, in PBEsol, then r²SCAN, then HSE06, 5 runs (319 to 320 atoms): 6,912 to 16,907 s each on 32 vCPUs (AMD EPYC, Intel Xeon).", "single points with a core hole in VASP, in PBEsol, then r²SCAN, then HSE06, 14 runs (319 to 320 atoms): 5,582 to 17,074 s each on 32 vCPUs (AMD EPYC, Intel Xeon).", "single points with a core hole in VASP, in PBEsol, then r²SCAN (319 atoms): 1,928 s on 32 vCPUs (AMD EPYC).", "single points with a core hole and no empty bands in VASP, from PBEsol's ground state, in PBEsol, then r²SCAN (319 atoms): 3,543 s on 32 vCPUs (AMD EPYC)."]}